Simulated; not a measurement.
{"reaction": "Si(CH2tBu)(OMe)3 → Si(OMe)3 + CH2tBu", "what": "Loss of CH2tBu from trimethoxy(neopentyl)silane as a radical, in the gas", "ligands": {"CH2tBu": "neopentyl", "OMe": "methoxo"}, "about": "Each species is calculated as one uncharged molecule in vacuum, in its lowest form found, whatever its form in a real solid, liquid or vapour. Molecules are chosen to fill series, and some have never been made.", "series": ["Loss of X from Si(OMe)3X as a radical, in the gas", "Loss of CH2tBu from Si(CH2tBu)Z3 as a radical, in the gas"], "method": {"program": "The DFT code, in Gaussian basis sets, with all electrons and scalar relativity (X2C).", "structures": "Shapes, conformers and spins were searched with the learned potential OrbMol-v2. The lowest few of each spin were then relaxed in PBE0-D3(BJ), which also gave the harmonic vibrations. That used x2c-TZVPPall on C and H, and the energies' basis on other atoms.", "energies": "Single points on those structures, each with a search for lower electronic states, in x2c-TZVPPall (quadruple zeta from K on) with added diffuse functions, and with no counterpoise correction. Open shells are unrestricted, and so is a singlet where that lowers it. Each species has the spin that is lowest in ωB97M-V, which is the main method. ωB97M(2) is a double hybrid.", "CCSD(T)": "On restricted Hartree–Fock orbitals, in x2c-TZVPPall, plus MP2's change on going to x2c-QZVPPall with added diffuse functions. Hf to Hg instead have cc-pwCVTZ-PP and cc-pwCVQZ-PP, with core potentials. The valence is correlated, with any shells just under it, and the rest is frozen. It isn't extrapolated to a complete basis.", "thermal_terms": "An ideal gas at 1 bar, of rigid rotors with PBE0-D3(BJ)'s unscaled harmonic vibrations. The entropy of modes under about 100 cm⁻¹ is damped by Grimme's formula. Only one conformer counts, so entropies and free energies of floppy molecules are rough. All the methods share these terms, and the spin–orbit shift.", "charges_and_bond_orders": "Intrinsic charges and spin populations come from the DFT code's own form of intrinsic atomic orbitals, and bond orders are Wiberg–Mayer indices in similar orbitals.", "spin_orbit_coupling": "Only degenerate radicals' first-order lowering is counted, from their PBE0 orbitals, or for a free atom from the DFT code's built-in PBE atom."}, "check_against_measurements": "On 36 measured main-group bond enthalpies (nearly all to H, halogens or alkyls, and none of them to Ga or In), ωB97M-V is off by a mean of 10 kJ/mol (3.1%), and passes the marks that were set beforehand. Its changes between like molecules are 18% off, and 40 of the 40 clear ones have the right sign. The other methods' mean errors are PBE0-D3(BJ) 4.7% on 39, r²SCAN-D4 5.4% on 39, ωB97M(2) 3.3%, CCSD(T) 3.3% on 38. Cases that the two ωB97M functionals were probably fitted to don't count for those.", "check_of_the_search": "Of 139 random reactions that were searched again, with 2.5 times the effort and other random starts, 0 of 263 species and 2 of 32 saddles came out over 4 kJ/mol lower. The largest fall in a barrier was 41 kJ/mol (13%). The reaction enthalpies moved by a mean of 0.1 kJ/mol (0.04%). That leaves out 1 whose repeat hadn't ended.", "products_less_reactants": {"enthalpy_at_298_K_kJ_per_mol": {"ωB97M-V": 403.8, "PBE0-D3(BJ)": 376.4, "r²SCAN-D4": 358.0, "ωB97M(2)": 399.0, "CCSD(T)": 394.3}, "agreement": "The 5 values agree on its sign. They span 46 kJ/mol, or 11% of ωB97M-V's.", "its_parts_kJ_per_mol": {"ωB97M-V electronic energy": 417.6, "spin–orbit shift": 0.0, "PBE0-D3(BJ) zero-point energy": -17.3, "heating to 298 K": 3.5}, "PBE0-D3(BJ)_entropy_at_298_K_J_per_mol_K": 210, "ωB97M-V_Gibbs_energy_at_1_bar_kJ_per_mol": {"298 K": 341, "500 K": 297, "700 K": 254}, "D3(BJ)_dispersion's_part_of_PBE0's_value_kJ_per_mol": 22.1}, "the_broken_bond_in_PBE0-D3(BJ)": {"ligand": "CH2tBu", "distances_Å": {"Si–C": 1.86}, "bond_order": 0.82, "relaxed_force_constant_N_per_m": 292, "ligand's_intrinsic_charge_e": -0.3, "ligand's_Bader_charge_e": -0.69, "electronic_energy_to_part_the_unrelaxed_fragments_kJ_per_mol": 432, "their_relaxation_afterwards_kJ_per_mol": {"the rest": -4, "the ligand": -39}}, "ceilings_on_the_rate": {"method": "A rough ceiling, as no path was searched: the equilibrium constant, times the rate at which the two products would rejoin if every collision of hard spheres 5 Å across did so, and at most kT/h. A barrier to rejoining, a change of spin or the need to line up makes the real rate lower, perhaps by powers of ten. It's the forward rate alone, in the high-pressure limit, so a small molecule at a reactor's pressure can be far slower, and a surface far faster. The rates aren't checked against measurements, and an error of 10 kJ/mol changes one 8-fold at 300 °C. The methods share their entropies, whose error can be tenfold too, and isn't in the spread.", "200 °C": {"log10_of_the_rate_per_s": {"ωB97M-V": -23.7, "PBE0-D3(BJ)": -20.7, "r²SCAN-D4": -18.7, "ωB97M(2)": -23.2, "CCSD(T)": -22.7}, "spread_across_methods_in_powers_of_ten": 5.1, "in_ωB97M-V": {"set_by": "the products' parting", "ΔH_kJ_per_mol": 404, "log10_of_the_prefactor_of_exp(−ΔH/RT)_per_s": 20.8}}, "300 °C": {"log10_of_the_rate_per_s": {"ωB97M-V": -15.9, "PBE0-D3(BJ)": -13.4, "r²SCAN-D4": -11.8, "ωB97M(2)": -15.5, "CCSD(T)": -15.1}, "spread_across_methods_in_powers_of_ten": 4.2, "in_ωB97M-V": {"set_by": "the products' parting", "ΔH_kJ_per_mol": 403, "log10_of_the_prefactor_of_exp(−ΔH/RT)_per_s": 20.8}}, "400 °C": {"log10_of_the_rate_per_s": {"ωB97M-V": -10.5, "PBE0-D3(BJ)": -8.3, "r²SCAN-D4": -6.9, "ωB97M(2)": -10.1, "CCSD(T)": -9.7}, "spread_across_methods_in_powers_of_ten": 3.6, "in_ωB97M-V": {"set_by": "the products' parting", "ΔH_kJ_per_mol": 402, "log10_of_the_prefactor_of_exp(−ΔH/RT)_per_s": 20.7}}}, "species": [{"species": "Si(CH2tBu)(OMe)3", "name": "trimethoxy(neopentyl)silane", "formula": "C8H20O3Si", "spin": "singlet", "starts_relaxed": {"by the learned potential": 40, "by DFT, until clearly higher": 2}, "in_PBE0-D3(BJ)": {"bonds_to_the_centre": [{"ligand": "CH2tBu", "count": 1, "distances_Å": {"Si–C": 1.86}, "bond_order": 0.82, "relaxed_force_constant_N_per_m": 292, "ligand's_intrinsic_charge_e": -0.3}, {"ligand": "OMe", "count": 1, "distances_Å": {"Si–O": 1.643}, "bond_order": 0.75, "relaxed_force_constant_N_per_m": 449, "ligand's_intrinsic_charge_e": -0.47}, {"ligand": "OMe", "count": 2, "distances_Å": {"Si–O": 1.632}, "bond_order": 0.78, "relaxed_force_constant_N_per_m": 476, "ligand's_intrinsic_charge_e": -0.45}], "angles_degrees": {"C–Si–O": [108, 109, 117], "O–Si–O": [105, 107, 111]}, "centre's_charge_e": {"intrinsic": 1.67, "Bader": 3.16}, "dipole_moment_D": 1.05, "highest_filled_level_eV": -7.78, "orbital_gap_eV": 7.56, "zero_point_energy_kJ_per_mol": 732.3, "entropy_at_298_K_J_per_mol_K": 556, "strongest_harmonic_infrared_bands_[cm⁻¹,km/mol]": [[855, 121], [1147, 519], [1217, 290], [3026, 155], [3117, 148]], "atoms_Å": "Si 0.000 0.000 0.000; C 3.038 0.948 1.332; C 1.979 1.982 0.960; C 2.097 3.174 1.908; C 2.216 2.457 -0.471; C 0.570 1.379 1.109; H 4.037 1.388 1.281; H 2.887 0.583 2.352; H 3.011 0.093 0.655; H 1.927 2.869 2.944; H 3.091 3.623 1.848; H 1.364 3.945 1.659; H 1.451 3.172 -0.781; H 3.191 2.945 -0.552; H 2.194 1.626 -1.177; H 0.444 1.027 2.141; H -0.172 2.179 0.984; C -2.511 0.027 0.973; O -1.349 -0.691 0.635; H -3.297 -0.687 1.221; H -2.858 0.649 0.141; H -2.346 0.672 1.842; C -0.692 -0.128 -2.585; O -0.300 0.641 -1.470; H -1.607 -0.694 -2.380; H -0.881 0.550 -3.417; H 0.093 -0.832 -2.873; C 1.263 -2.284 0.705; O 1.040 -1.240 -0.214; H 1.875 -1.944 1.546; H 1.800 -3.083 0.191; H 0.322 -2.682 1.091"}}, {"species": "Si(OMe)3", "name": "trimethoxosilicon", "formula": "C3H9O3Si", "spin": "doublet", "⟨S²⟩_in_ωB97M-V": 0.751, "starts_relaxed": {"by the learned potential": 32, "by DFT, until clearly higher": 2}, "in_PBE0-D3(BJ)": {"bonds_to_the_centre": [{"ligand": "OMe", "count": 3, "distances_Å": {"Si–O": 1.635}, "bond_order": 0.82, "relaxed_force_constant_N_per_m": 456, "ligand's_intrinsic_charge_e": -0.45}], "angles_degrees": {"O–Si–O": [108]}, "centre's_charge_e": {"intrinsic": 1.34, "Bader": 2.45}, "centre's_intrinsic_spin_population": 0.73, "dipole_moment_D": 0.55, "highest_filled_level_eV": -5.62, "orbital_gap_eV": 3.81, "zero_point_energy_kJ_per_mol": 335.6, "entropy_at_298_K_J_per_mol_K": 427, "strongest_harmonic_infrared_bands_[cm⁻¹,km/mol]": [[823, 181], [1141, 726], [1209, 246], [3029, 204], [3098, 80]], "atoms_Å": "Si 0.000 0.000 0.000; C 1.445 -1.307 1.879; O 1.193 -0.985 0.527; H 1.682 -0.411 2.458; H 2.299 -1.983 1.908; H 0.588 -1.808 2.337; C 0.248 -0.805 -2.572; O 0.193 0.224 -1.608; H 0.373 -0.341 -3.551; H 1.093 -1.473 -2.386; H -0.674 -1.394 -2.581; C -0.594 2.602 0.453; O 0.165 1.447 0.743; H -0.453 2.915 -0.584; H -1.661 2.433 0.629; H -0.255 3.400 1.113"}}, {"species": "CH2tBu", "name": "neopentyl radical", "formula": "C5H11", "smiles": "[CH2]C(C)(C)C", "spin": "doublet", "⟨S²⟩_in_ωB97M-V": 0.753}], "run_times": ["search over shapes, conformers and spins, with the learned potential OrbMol-v2, 3 runs (16 to 32 atoms): 27 to 175 s each on 4 vCPUs (AMD EPYC).", "PBE0-D3(BJ) relaxations and vibrations, in the DFT code (32 atoms): 178 s on 16 vCPUs (AMD EPYC).", "single points in four functionals, with PBE0's charges and bond orders, in the DFT code (32 atoms): 122 s on 16 vCPUs (AMD EPYC).", "PBE0-D3(BJ) relaxations and vibrations, in the DFT code (16 atoms): 60 s on 8 vCPUs (AMD EPYC).", "single points in four functionals, with PBE0's charges and bond orders, in the DFT code (16 atoms): 38 s on 8 vCPUs (AMD EPYC).", "PBE0-D3(BJ) relaxations and vibrations, in the DFT code (16 atoms): 80 s on 4 vCPUs (AMD EPYC).", "single points in four functionals, with PBE0's charges and bond orders, in the DFT code (16 atoms): 75 s on 4 vCPUs (AMD EPYC).", "CCSD(T) in a triple-zeta basis, and MP2 in a quadruple-zeta one, in the DFT code (32 atoms): 39 s on one H200.", "CCSD(T) in a triple-zeta basis, and MP2 in a quadruple-zeta one, in the DFT code, 2 runs (16 atoms): 175 to 532 s each on 16 vCPUs (AMD EPYC).", "PBE0-D3(BJ) single points of the two unrelaxed fragments, in the DFT code (16 atoms): 9 s on 8 vCPUs (AMD EPYC)."]}